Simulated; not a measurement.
{"formula": "RuSiP3O11", "space_group": "R-3c", "property": "vacancy", "of": {"defect": "Ru vacancy", "charge": 0}, "method": {"name": "r²SCAN supercell, relaxed in a fixed cell", "program": "dft", "known_error": "In 25 pure metals the vacancy's energy was 0.3 eV from the measured one on average and up to 1.1 eV off, and five vacancies other than O's in compounds with a gap were 0.2 to 1.1 eV too low; no alloy or metallic compound was checked, and of magnetic compounds only two oxides, whose O vacancies were 0.3 and 0.9 eV too high."}, "notes": ["It is in an antiferromagnetic supercell of 192 atoms that repeats every 14.0 Å.", "Only the neutral defect was calculated, though in a crystal with a gap a charged one may cost less.", "The remaining notes are on the crystal's structure and ground state.", "r²SCAN can choose the wrong magnetic order, or give one to a crystal that really has none."], "caution": "Some of these results are doubtful; see the notes after them.", "values": {"formation_energy_with_its_atom_put_in_its_element_eV": 3.87, "the_same_with_no_atom_moved_eV": 6.55, "element_as": "hcp Ru (space group P6_3/mmc)", "change_of_net_moment_muB": 0.1}, "structure": {"cell": {"a": 8.275, "c": 39.4}, "sites": [["Ru", "12c", 0, 0, 0.1588], ["Si", "12c", 0, 0, 0.04], ["P", "36f", 0.0012, 0.2956, 0.2865], ["O", "6b", 0, 0, 0], ["O", "18e", 0.2104, 0, 0.25], ["O", "36f", 0.0484, 0.2048, 0.5532], ["O", "36f", 0.0884, 0.2241, 0.8727], ["O", "36f", 0.096, 0.2315, 0.1891]], "relaxed_in": "r²SCAN", "starting_structure": "a calculated one from the Materials Project"}, "ground_state": {"method": "r²SCAN", "program": "dft", "energy_above_hull_meV_per_atom": 19, "magnetic_order": "antiferromagnetic", "kind_of_order_is_decided_in_this_method": false}, "notes_on_the_results": {"notes": ["Relaxing moves the nearest atoms: 6 O by 0.20 Å outwards on average.", "The crystal's gap in r²SCAN is 0.73 eV, and the vacancy leaves 3.0 empty states in it, about 0.5 eV above the valence band, and 3.0 holes in the valence band or near it. Further empty levels lie down to about 0.1 eV under the conduction band. Electrons or holes crowd the band of so small a cell, and an estimate of that, 0.10 eV, has been taken off the energy. Even so, the vacancy's energy can lie 0.5 eV from a lone one's.", "Many real oxides, nitrides and halides trap a hole on one or two anions beside a cation's vacancy, and a functional without exact exchange tends to spread it. So such a vacancy's empty levels may lie much deeper in the gap, and nothing here shows that it is a shallow acceptor.", "A learned potential (PET-OMat) gave DFT its first guess, and found no other low minimum by pushing the atoms around this vacancy. Eight further starting structures for DFT had a new bond or two between the vacancy's anions, or one anion moved into the empty site. Those gave no clearly lower form. Also relaxed: the same site from a starting structure with an anion in the empty site, 5.42 eV higher (its largest move is O's 1.34 Å); the same site from a starting structure with an anion in the empty site, 5.72 eV higher (its largest move is O's 1.37 Å).", "The crystal lies above a mixture that has elemental Ru, so Ru's chemical potential in it may be above the element's, which would raise the energy by as much.", "The remaining notes are on the crystal's structure and ground state.", "The magnetic order is undecided, since the lowest states are too close to rank with confidence.", "Without a U, the gap in r²SCAN of a compound with moments on an open d shell can be several times too narrow.", "The ground state leaves out spin–orbit coupling, which is strong on Ru, and can change or remove the moments, and with them the order and any gap."]}, "run_times": {"this_property": ["Choice of a supercell: 1 s on 16 vCPUs (AMD EPYC).", "The learned potential PET-OMat, relaxations of a supercell with a vacancy (191 atoms, 1 defect position): 3.6 min on 16 vCPUs (AMD EPYC).", "r²SCAN relaxation in a fixed cell, 10 runs (5 k-points, spin-polarised): from 2.6 min (191 atoms, 7 steps) to 10 min (191 atoms, 12 steps) on 16 vCPUs, summing to 72 min.", "r²SCAN single point, 13 runs (spin-polarised): from 25 s (64 atoms, 15 k-points) to 12 min (191 atoms, 3×3×3 k-mesh) on 16 vCPUs, summing to 39 min.", "Together these used 31 vCPU-hours.", "Its runs, timed or not, include those on the perfect crystal, but not any shared ones behind its element's energy."]}}